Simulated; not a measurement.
{"formula": "ScTiNiIr", "space_group": "F-43m", "property": "relaxed structure and formation energy", "method": {"name": "r²SCAN", "program": "dft", "known_error": "On magnetic metals in our tests, it missed measured formation enthalpies by 0.08 eV per atom and volumes by 2% on average. Its competing phases and elements may have used any of our builds. Put on one zero, their energies agreed within 0.13 meV per atom in nine of ten, but about one magnetic run in fifty ended in another state."}, "notes": ["A learned potential took the relaxation's first steps, and DFT finished it. No distortion of lower symmetry was looked for, except any that an order of spins or orbitals brings, so the crystal may be unstable against one.", "The values with spin–orbit coupling rest on a further run, with no atom moved and the spins started along c. All the others leave it out.", "The hull is built from a list of measured and predicted phases of these elements, in the same method. Most of those were relaxed by a learned potential and then loosely by DFT, which in a few left the potential's cell as it was.", "In our tests the cohesive energies of 22 transition metals missed by 0.4 eV per atom on average, and a compound carries its elements' errors in proportion.", "The states at the Fermi level are averaged over about 0.1 eV.", "Our list of phases has no other structure of this formula, so none was compared."], "caution": "Some of these results are doubtful; see the notes after them.", "structure": {"cell": {"a": 6.241}, "sites": [["Sc", "4a", 0, 0, 0], ["Ti", "4b", 0.5, 0.5, 0.5], ["Ni", "4c", 0.25, 0.25, 0.25], ["Ir", "4d", 0.75, 0.75, 0.75]], "relaxed_in": "r²SCAN", "before_relaxation": {"source": "a calculated one from the Alexandria database", "space_group": "F-43m", "cell": {"a": 6.276}, "sites": [["Sc", "4a", 0, 0, 0], ["Ti", "4b", 0.5, 0.5, 0.5], ["Ni", "4c", 0.25, 0.25, 0.25], ["Ir", "4d", 0.75, 0.75, 0.75]]}}, "values": {"formation_energy_eV_per_atom": -0.719, "energy_above_hull_meV_per_atom": 51, "cohesive_energy_eV_per_atom": 5.84, "band_gap_eV": 0.0, "states_at_fermi_level_per_eV_per_atom": 0.6, "unenhanced_sommerfeld_coefficient_mJ_per_K2_per_mol_of_atoms": 1.42, "density_g_per_cm3": 9.39, "volume_Å3_per_atom": 15.19, "magnetic_order": "antiferromagnetic", "kind_of_order_is_decided_in_this_method": true, "net_moment_μB_per_formula_unit": 0.0, "formation_energy_with_spin_orbit_eV_per_atom": -0.716, "band_gap_with_spin_orbit_eV": 0.0, "states_at_fermi_level_with_spin_orbit_per_eV_per_atom": 0.6, "dimensions_of_bonding": 3, "is_polar": false, "nearest_neighbours_Å": {"Sc–Ir": 2.7, "Sc–Ni": 2.7, "Ti–Ni": 2.7}, "neighbours": {"Sc": "4 Ni at 2.70 Å, 4 Ir at 2.70 Å and 6 Ti at 3.12 Å", "Ti": "4 Ni at 2.70 Å, 4 Ir at 2.70 Å and 6 Sc at 3.12 Å", "Ni": "4 Ti at 2.70 Å, 4 Sc at 2.70 Å and 6 Ir at 3.12 Å", "Ir": "4 Sc at 2.70 Å, 4 Ti at 2.70 Å and 6 Ni at 3.12 Å"}, "lowest_mixture_of_other_formulas": [{"formula": "Sc2NiIr", "space_group": "Fm-3m", "share_of_atoms": 0.4, "formation_energy_eV_per_atom": -0.826, "structure_is_from": "the Materials Project"}, {"formula": "Ti2Ir", "space_group": "I4/mmm", "share_of_atoms": 0.3, "formation_energy_eV_per_atom": -0.781, "structure_is_by_analogy": true}, {"formula": "TiNi3", "space_group": "P6_3/mmc", "share_of_atoms": 0.2, "formation_energy_eV_per_atom": -0.465, "structure_is_from": "the Materials Project"}, {"formula": "ScIr", "space_group": "Pm-3m", "share_of_atoms": 0.1, "formation_energy_eV_per_atom": -1.122, "structure_is_from": "the Materials Project"}], "energy_above_that_mixture_meV_per_atom": 51}, "notes_on_the_results": {"notes": ["The formation energy is relative to hcp Sc (ferromagnetic in r²SCAN, unlike the real metal; the moments lower that metal by about 40 meV per Sc atom), ω-Ti (lower in r²SCAN than its usual form), ferromagnetic fcc Ni and fcc Ir.", "Only some starts reach its moments, and DFT often gives such a metal moments that the real one lacks, so this one's may not be real."]}, "run_times": {"relaxation_and_ground_state": ["The learned potential PET-OMat, first guess at the structure, which DFT may not use (4 atoms): 10 s on 4 vCPUs (AMD EPYC).", "r²SCAN single point, 15 runs: from 5 s (4 atoms, 5×5×5 k-mesh, spin-polarised) to 17 s (8 atoms, 256 k-points, spin-polarised, light settings) on 4 vCPUs, summing to 2.4 min.", "r²SCAN single point (8 atoms, 2,048 k-points, spin-polarised): 21 s on 16 vCPUs (AMD EPYC).", "r²SCAN relaxation, 6 runs (4 atoms, 4 steps): from 12 s to 26 s (both of those: 9×9×9 k-mesh, spin-polarised) on 4 vCPUs, summing to 1.7 min.", "r²SCAN relaxation (8 atoms, 2,048 k-points, spin-polarised, 4 steps): 31 s on 16 vCPUs (AMD EPYC).", "r²SCAN single point with band energies (8 atoms, 2,048 k-points, bands at 180 k-points, spin-polarised): 43 s on 16 vCPUs (AMD EPYC).", "r²SCAN single point with density of states (8 atoms, 196 k-points, 1,568-point k-mesh for the density of states, spin-polarised): 15 s on 16 vCPUs (AMD EPYC).", "r²SCAN+SOC single point with density of states (8 atoms, 196 k-points, 1,568-point k-mesh for the density of states): 2.2 min on 16 vCPUs (AMD EPYC).", "Together these used 81 vCPU-minutes."]}}